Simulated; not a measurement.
{"fragment": "TiCl3", "formula": "TiCl3", "face": "TiN(100)", "about": "Part of a network of reactions for the thermal atomic layer deposition of TiN on itself. The slab was cut from the crystal at rev-vdW-DF2's lattice (a = 4.230 Å), and is 6.4 Å thick, with its lowest 50% of atoms held and N and Ti outermost. In rev-vdW-DF2 it had the lowest surface energy of 6 endings with the film's own formula, of 6 low-index faces that aren't polar, each in its smallest cell. In rev-vdW-DF2's tests of this slab with Cl, CO and an adatom, a finer k-mesh than the energies' moved an energy of adsorption by up to 0.03 eV (1.4%), a wider cell (where the site was the same) by 0.010 eV (0.5%), and more held layers by 0.12 eV (6.2%), where the percentages are of those energies' mean size. Its low work function can bring the program's warning of density in the vacuum, but 7.5 Å more vacuum moved the energies of NH₃, NH₂ and Br by under 0.001 eV (0.1% of their binding). Vibrations are taken on a rigid slab, so by the reduced mass the stretch of a bond to one of its N, other than H's, can be a quarter or more too low.", "method": "Plane-wave PAW DFT. rev-vdW-DF2 made the structures and vibrations, from starts that learned potentials proposed, and r²SCAN+rVV10, optB88-vdW and RPBE are single points on those structures. optB88-vdW is close kin to rev-vdW-DF2, so their agreement shows little, and RPBE has no dispersion, so it binds large fragments too weakly. A star marks what is adsorbed. Each fragment is alone in its cell on a clean face, where a film that grows is crowded and rough. Energies are electronic, with no zero-point energy unless they say so. The slab is Ti48N48, with its lowest 48 atoms held, in a cell of 1.07 nm² by 22.5 Å, with a dipole correction. Its k-mesh is 2×2 shifted for structures and 3×3 for energies, which are extrapolated from a Gaussian smearing of 0.2 eV. Each energy had a search for lower electronic states. rev-vdW-DF2's also tested for a magnet, and the other methods have spin only where it found one. Free molecules and solids were relaxed in rev-vdW-DF2 too, in cells and meshes of their own, and each method has one cutoff for them and the slab. Atoms count as bonded within 1.22 times the sum of their covalent radii plus 0.1 Å, and hollows of different stacking aren't told apart. Wavenumbers are with the slab held still, so by the reduced mass the stretch of a bond to one of its atoms is too low, by up to about half where that atom is much the lighter.", "search": "The learned potential PET-MAD relaxed 112 starts, which were made by docking it at random sites. It then tried 64 changes to the lowest. Another learned potential relaxed 144 more starts. DFT relaxed 2 of the proposed structures.", "known_errors": ["Against 9 binding energies of H, O and small molecules on Ru, Rh and Ir, derived from measurements, the mean absolute error was 0.33 eV (29% of the mean size) in rev-vdW-DF2, 0.49 (43%) in r²SCAN+rVV10, 0.33 (29%) in optB88-vdW and 0.29 (25%) in RPBE. In rev-vdW-DF2, all of them were too strong. RPBE's error is mostly that of NH₃ and two alkanes, which it binds too weakly or not at all. In rev-vdW-DF2, 7 differences between them of over 0.2 eV (0.61 on average) were 25% off, and 100% had the right sign. So rev-vdW-DF2 missed our pass mark (0.2 eV and 25%, with differences under 50% off and 85% right in sign). Trends between faces are barely tested. No measured case had a halogen, a precursor or a large ligand, or was on Mo or a compound.", "In all 26 whole reactions that were checked against tabulated enthalpies (of metal halides, carbonyls and RuO₄), all four methods put the way from the gaseous precursor to the film too far uphill, by a mean 1.6 to 1.9 eV a molecule (47% to 57% of the mean size). Their spread doesn't show this error, and how it's shared among the steps is unknown.", "A random 75 early fragments were searched again, about three times as hard and from another seed. In rev-vdW-DF2 that found a state over 0.1 eV lower (3% of a mean formation energy) in 6 of them, by at most 0.8 eV. The larger ones among them had had about 50 to 65 starts on PET-MAD, where later ones have 112."], "adsorption_energy_eV": {"reaction": "TiCl3(g) → TiCl3*", "unpaired_electrons_in_the_gas": 1, "rev-vdW-DF2": -3.32, "r²SCAN+rVV10": -3.58, "optB88-vdW": -3.41, "RPBE": -1.82, "range": "1.76 eV, 58% of their mean size (0.26 eV without RPBE)", "signs": "agree"}, "formation_energy_eV": {"reaction": "Ti(solid) + 3 HCl(g) → TiCl3* + 1.5 H2(g)", "rev-vdW-DF2": -6.0, "r²SCAN+rVV10": -6.62, "optB88-vdW": -6.33, "RPBE": -4.65, "range": "1.97 eV, 33% of their mean size (0.62 eV without RPBE)", "signs": "agree"}, "desorption": {"about": "Whole, by detailed balance with an ideal gas, assuming that every collision sticks with no barrier, on 15 sites a nm². It may react sooner. The adsorbate's atoms vibrate harmonically on a rigid slab, with imaginary modes and those under 50 cm⁻¹ raised to that, which understates the entropy of what is loosely bound.", "°C": [200, 300, 400], "rev-vdW-DF2_zero_point_change_on_adsorbing_eV": 0.04, "free_energy_of_adsorption_at_10_Pa_eV": {"rev-vdW-DF2": [-1.9, -1.62, -1.34], "r²SCAN+rVV10": [-2.16, -1.88, -1.6], "optB88-vdW": [-1.99, -1.71, -1.43], "RPBE": [-0.4, -0.12, 0.16]}, "log10_rate_constant_per_s": {"rev-vdW-DF2": [-16.4, -10.5, -6.3], "r²SCAN+rVV10": [-19.2, -12.7, -8.2], "optB88-vdW": [-17.4, -11.2, -7.0], "RPBE": [-0.5, 2.7, 4.9], "range": [18.7, 15.4, 13.1], "range_without_RPBE": [2.8, 2.2, 1.9]}}, "in_rev-vdW-DF2": {"bonded": "Ti to 1 N and 4 Ti; Cl to 1 Ti (×3)", "bonds_to_the_slab_Å": {"Ti1–N(s)": [1.94], "Ti1–Ti(s)": [2.8, 3.01, 3.01, 3.27], "Cl2–Ti(s)": [2.58], "Cl3–Ti(s)": [2.62], "Cl4–Ti(s)": [2.62]}, "own_bonds_Å": {"Ti1–Cl2": 2.33, "Ti1–Cl3": 2.33, "Ti1–Cl4": 2.33}, "bader_charge_e": -0.42, "bader_charges_e": {"Ti1": 1.58, "Cl2": -0.65, "Cl3": -0.67, "Cl4": -0.67}, "work_function_eV": {"clean": 3.17, "with_it": 4.04}, "d_band_centre_of_the_bonded_atoms_when_clean_eV": 0.79, "moment_of_the_cell_μB": 0.61, "largest_move_of_a_slab_atom_Å": 0.15, "wavenumbers_cm-1": "72 73 81 85 112 150 156 164 247 323 341 377", "structure_Å": "Ti1 0.00 0.00 1.99; Cl2 2.22 0.44 2.53; Cl3 -0.92 2.06 2.56; Cl4 -0.05 -2.25 2.56; Ti(s) 0.15 -2.21 -0.05; Ti(s) -0.70 2.09 -0.05; Ti(s) 1.90 0.38 -0.03; Ti(s) -2.43 -0.49 -0.14; N(s) -0.26 -0.05 0.07"}, "run_times": ["a search for a fragment's poses with the learned potential PET-MAD (100 atoms): 346 s on 16 vCPUs (Intel Xeon).", "relaxations with a learned potential, and not DFT (100 atoms): 16 s on one shared H100.", "rev-vdW-DF2 relaxation of a slab, 3 runs (96 to 100 atoms): 72 to 304 s each on 16 vCPUs (Intel Xeon).", "rev-vdW-DF2 single point on a slab, with a search for lower electronic states, 3 runs (96 to 100 atoms): 50 to 340 s each on 16 vCPUs (AMD EPYC, Intel Xeon).", "r²SCAN+rVV10 single point on a slab, with a search for lower electronic states, 2 runs (96 to 100 atoms): 131 to 478 s each on 16 vCPUs (AMD EPYC).", "optB88-vdW single point on a slab, with a search for lower electronic states, 2 runs (96 to 100 atoms): 105 to 323 s each on 16 vCPUs (AMD EPYC, Intel Xeon).", "RPBE single point on a slab, with a search for lower electronic states, 2 runs (96 to 100 atoms): 47 to 201 s each on 16 vCPUs (AMD EPYC, Intel Xeon).", "rev-vdW-DF2 force constants of an adsorbate by finite differences in the DFT code (100 atoms): 469 s on 16 vCPUs (AMD EPYC)."]}